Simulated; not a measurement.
{"formula": "MgSnTeO6", "space_group": "P-31c", "property": "electric field gradients and quadrupole couplings", "method": {"name": "r²SCAN", "program": "dft", "known_error": "In our tests on 74 crystals, 83 quadrupole couplings of various elements lay typically 10% from the measured ones, and within 25% four times in five, though small ones can be far off."}, "notes": ["The gradients are for atoms at rest. Vzz is the tensor's principal value of largest size. A coupling is the size of eQVzz/h, for the isotope's tabulated quadrupole moment Q (Stone, IAEA, INDC(NDS)-0833, 2021).", "Spin–orbit coupling is left out, which can move the gradients at and beside Sn and Te. In our tests it moved some heavy elements' by next to nothing, and Bi's in Bi₂Se₃ by over half.", "The remaining notes are on the crystal's structure and ground state.", "The gap of an oxide of Zn, Cd, In or tetravalent Sn in r²SCAN is often half the real one."], "values": {"sites": {"Mg": {"Vzz_1e21_V_per_m2": 0.56, "asymmetry": 0.0, "Vzz_axis": "along c", "isotope": "25Mg", "quadrupole_coupling_size_MHz": 2.71, "highest_NQR_line_MHz": 0.813}, "Sn": {"Vzz_1e21_V_per_m2": -0.152, "asymmetry": 0.0}, "Te": {"Vzz_1e21_V_per_m2": 0.87, "asymmetry": 0.0}, "O": {"Vzz_1e21_V_per_m2": 13.1, "asymmetry": 0.69, "isotope": "17O", "quadrupole_coupling_size_MHz": 8.14, "highest_NQR_line_MHz": 2.26}}}, "structure": {"cell": {"a": 5.089, "c": 8.858}, "sites": [["Mg", "2c", "1/3", "2/3", 0.25], ["Sn", "2b", 0, 0, 0], ["Te", "2d", "2/3", "1/3", 0.25], ["O", "12i", 0.0181, 0.3511, 0.63]], "relaxed_in": "r²SCAN", "starting_structure": "a calculated one from the Alexandria database"}, "ground_state": {"method": "r²SCAN", "program": "dft", "energy_above_hull_meV_per_atom": 57, "magnetic_order": "none"}, "notes_on_the_results": {"notes": ["The remaining notes are on the crystal's structure and ground state.", "The crystal lies 57 meV per atom above another structure of this formula, one built by analogy with a form of MnSnTeO₆, in space group P321."]}, "run_times": {"this_property": ["r²SCAN single point with electric field gradients (18 atoms, 320 k-points): 20 s on 4 vCPUs (Intel Xeon)."]}}